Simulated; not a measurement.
{"formula": "Sc2Co2Ge2C", "space_group": "C2/m", "property": "Bader charges", "method": {"name": "r²SCAN, with Bader's analysis of the density", "program": "our DFT code", "known_error": "In our tests on over 100 crystals, our DFT code's and VASP's mean charges of an element differed by 0.01 e in the median, and by about 0.3 e at most, in perchlorates, where our DFT code's match a calculation with all the electrons."}, "notes": ["A Bader charge is not an oxidation state: in a salt it's usually smaller, and in an alloy it also counts how the atoms share the space.", "Our own script averages the atoms' charges, and gives any maximum of the density on a bond between two like atoms of a non-metal or metalloid to those atoms.", "Electrons between the atoms, as in an electride, count as an atom's unless the density has a maximum there.", "The remaining notes are on the crystal's structure and ground state.", "r²SCAN puts the magnetic metals Cr, Fe and Co too low in energy beside many of their compounds, so one that has been made can seem unstable, most of all where that element is among its competing phases."], "caution": "The crystal's structure or ground state is in some doubt; see the notes after the results.", "values": {"mean_charges_e": {"Sc": 1.62, "Co": -0.13, "Ge": -0.79, "C": -1.39}, "mean_basin_volumes_Å3": {"Sc": 10.9, "Co": 12.7, "Ge": 19.9, "C": 12.6}}, "structure": {"cell": {"a": 10.295, "b": 3.725, "c": 6.501, "beta": 126.97}, "sites": [["Sc", "4i", 0.4409, 0, 0.7145], ["Co", "4i", 0.1952, 0, 0.0834], ["Ge", "4i", 0.1546, 0, 0.6846], ["C", "2a", 0, 0, 0]], "relaxed_in": "r²SCAN", "starting_structure": "a calculated one from the Alexandria database"}, "ground_state": {"method": "r²SCAN", "program": "our DFT code", "energy_above_hull_meV_per_atom": 28, "magnetic_order": "antiferromagnetic"}, "notes_on_the_results": {"notes": ["The remaining notes are on the crystal's structure and ground state.", "DFT often gives a metal weak moments that the real one lacks, so this one's may not be real."]}, "run_times": {"this_property": ["Our DFT code, r²SCAN single point with Bader charges (14 atoms, 576 k-points, spin-polarised): 30 s on 16 vCPUs (AMD EPYC)."]}}